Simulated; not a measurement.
{"formula": "Ag2CdSiS4", "space_group": "Pmn2_1", "property": "point defect", "of": {"defect": "Li on Cd's site"}, "method": {"name": "HSE06 supercell at one k-point, with the atoms held where r²SCAN left them after a search in PBEsol, and corrected for its size", "program": "VASP 6.6.1, with our DFT code for the band gap and the permittivities, and pydefect 0.10.1 for the correction", "known_error": "Only two deep acceptors' levels were checked, which were 0.06 and 0.13 eV deeper than measured."}, "notes": ["Charges from +3 to −1 were calculated, in a supercell of 48 atoms whose images lie 9.7 Å apart. There, at one mean-value k-point, away from Γ, VASP relaxed 14 defect structures with PBEsol, and then, with r²SCAN, the best at each charge that the defect held. A relaxation stops, often at its first step in the second functional, once it is predicted to gain under 4 meV more in the first or 8 meV in the second, and that gain is counted. One that runs out of steps may have up to 50 meV left. The size correction (after Kumagai and Oba) uses a static permittivity of 8.1 to 9.3 by axis.", "Only the nearest neighbours are listed, so longer bonds may be left out.", "The remaining notes are on the crystal's structure and ground state.", "r²SCAN puts Cu's and Ag's filled d levels too high, so such a compound's gap is typically 0.6 to 1.1 eV too narrow, and can close."], "caution": "Some of these results are doubtful; see the notes after them.", "structure": {"cell": {"a": 7.649, "b": 7.043, "c": 6.607}, "sites": [["Ag", "4b", 0.2397, 0.1732, 0], ["Cd", "2a", 0, 0.3631, 0.4813], ["Si", "2a", 0, 0.6766, 0.9833], ["S", "2a", 0, 0.3945, 0.8677], ["S", "2a", 0, 0.6814, 0.3056], ["S", "4b", 0.2263, 0.828, 0.8799]], "relaxed_in": "r²SCAN", "starting_structure": "a calculated one from the Materials Cloud three-dimensional crystals database, as copied in the data set Massive Atomic Diversity"}, "values": {"host_band_gap_eV": 2.2, "stable_charges": [0, -1], "transition_levels": [{"charges": "0/-1", "above_valence_band_eV": null, "below_conduction_band_eV": null}]}, "ground_state": {"method": "r²SCAN", "program": "our DFT code", "energy_above_hull_meV_per_atom": 0, "magnetic_order": "none"}, "notes_on_the_results": {"notes": ["VASP then ran HSE06 on two of the defect's structures and on the perfect cell, with the atoms held. Those are the states that were stable in r²SCAN or might become so, and the hybrid hasn't tested any other charge. The valence-band top is the perfect cell's highest level, moved by r²SCAN's step from its k-point to the true top, and the gap of 2.2 eV is HSE06's by our DFT code.", "A carrier is widely spread in the hybrid. In so small a cell its exchange with itself and the size correction then make its level too deep, so that isn't settled. In our tests such acceptors came out 0.15 to 0.35 eV deeper than measured.", "As the Fermi level rises through the gap, the defect's charge goes from 0 to −1. (0/−1) isn't settled, and came out 0.11 eV above the valence-band top and 2.10 eV below the conduction-band bottom. No positive state was found to be stable in the gap.", "Counting from the valence-band top, the study from r²SCAN's energies, in the same gap, has (0/−1) not settled.", "At a charge of −1, it has 4 S at 2.45 to 2.54 Å, where Cd had 4 S at 2.53 to 2.58 Å. At a charge of 0, with one unpaired electron and 43% of the atoms' spin on three S and two Ag, it has 4 S at 2.48 to 2.54 Å, where Cd had 4 S at 2.53 to 2.58 Å.", "At a charge of 0 a carrier has a wide orbital, which in so small a cell gains up to 0.12 eV too much by exchange with itself, so it may be bound that much less. At a charge of 0 the structure wasn't relaxed in the hybrid, and may spread the hole too far in so polar a crystal, so its level may be deeper."]}, "run_times": {"this_property": ["Our DFT code, r²SCAN single point (16 atoms, 36 k-points): 16 s on 4 vCPUs (AMD EPYC).", "Our DFT code, HSE06 single point (16 atoms, 36 k-points): 73 s on 16 vCPUs (AMD EPYC).", "Our DFT code, r²SCAN single point with band energies (16 atoms, 54 k-points, bands at 4 k-points): 20 s on 4 vCPUs (AMD EPYC).", "Our DFT code, r²SCAN DFPT Γ-point phonons, permittivity and Born charges with their ground state (16 atoms, 48 k-points, further k-points of its own for the field's response): 98 s on 16 vCPUs (AMD EPYC).", "pydefect, finite-size charge corrections, 20 runs: 2 to 3 s each on 4 vCPUs, summing to 42 s.", "Its runs, timed or not, include those on the perfect crystal, and the semilocal search for the defect's structures."]}}